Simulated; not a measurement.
{"formula": "CeAmZr2O7", "space_group": "Imma", "property": "refractive index and optical absorption", "method": {"name": "r²SCAN+U by independent particles, moved to HSE06's gap, without excitons, local fields, phonons or spin–orbit coupling", "program": "dft", "known_error": "We have no test on magnets, and in our tests on 54 other crystals with direct gaps over 1.2 eV, it missed the refractive index measured below the gap by 3% on average."}, "notes": ["Spin–orbit coupling, which is left out, splits a partly filled f shell, and may change the gap and this spectrum markedly.", "The onsets share the error of HSE06's gap. We have no test on such magnets, and in our tests on four magnetic dioxides of actinides HSE06 missed the measured gap by 0.3 eV on average.", "The remaining notes are on the crystal's structure and ground state.", "One compound that might be among its lowest competing phases, Ce₅Am₁₁O₂₄ (structure by analogy, space group P1, with 40 atoms in its primitive cell), went uncalculated, so the energy above the hull may be too low.", "Nearly all the compounds of Am from which the hull is built are copies of like elements' compounds, so a missing competing phase is likelier than usual.", "A partly filled 5f shell has several states in r²SCAN, and a calculation can end in one that is up to 0.1 eV per atom above the lowest, with another gap and another ranking of the magnetic orders. In our tests against measurement, r²SCAN bound trivalent americium too weakly, by about 0.8 eV for each Am atom, and tetravalent by 0.4. So it can make americium divalent where it really isn't.", "The ground state's moments on americium are the spins alone, without the orbital moments that spin–orbit coupling brings. In trivalent americium, the usual kind, the orbital moment cancels the spin, so americium may really have no moment.", "r²SCAN puts the filled 5f levels of americium too high and the empty ones too low, so the real gap may be much wider than r²SCAN's, as it was by 1.5 to 2 eV in our tests of three dioxides.", "The ground state's two gaps alone don't show whether spin–orbit coupling has inverted the bands.", "r²SCAN+U can choose the wrong magnetic order, or give one to a crystal that really has none."], "values": {"refractive_index_at_long_wavelengths": 2.05, "electronic_permittivity": 4.21, "refractive_index_at_589_nm": 2.14, "refractive_index_at_589_nm_by_polarisation": {"along a": 2.14, "along b": 2.14, "along c": 2.15}, "birefringence_at_long_wavelengths": 0.016, "birefringence_at_589_nm": 0.006, "abbe_number": null, "onset_of_direct_absorption_at_1_per_μm_eV": 2.49, "onset_above_band_gap_eV": 0.03, "onset_of_direct_absorption_at_10_per_μm_eV": 2.61, "direct_absorption_at_589_nm_per_μm": 0, "efficiency_of_an_ideal_solar_cell_0.5_μm_thick_by_direct_absorption_percent": 7.9}, "structure": {"cell": {"a": 7.58, "b": 7.563, "c": 10.703}, "sites": [["Ce", "4a", 0, 0, 0], ["Am", "4c", 0.25, 0.25, 0.25], ["Zr", "4b", 0, 0, 0.5], ["Zr", "4d", 0.25, 0.25, 0.75], ["O", "4e", 0, 0.25, 0.1273], ["O", "4e", 0, 0.25, 0.4147], ["O", "4e", 0, 0.25, 0.8339], ["O", "16j", 0.2089, 0.0406, 0.6252]], "relaxed_in": "r²SCAN+U (U = 1 eV on Ce)", "starting_structure": "a guess, made by putting other elements into another crystal's structure, with its cell estimated from like compounds, by learned potentials and a fit to DFT's volumes"}, "ground_state": {"method": "r²SCAN+U", "program": "dft", "energy_above_hull_meV_per_atom": 0, "magnetic_order": "ferromagnetic"}, "notes_on_the_results": {"notes": ["Every transition is moved up by 2.29 eV, which makes the least direct gap 2.49 eV, as in HSE06. The band gap in HSE06 is 2.46 eV, and without phonons nothing is absorbed between the two.", "The transition across r²SCAN+U's least direct gap, at Γ, is forbidden or nearly so: its Kane energy 2|p|²/m is under 0.01 eV. No transition at that point up to 3.0 eV higher has a mean Kane energy of 1 eV.", "The polarisations' onsets lie close together: their spread, from where one reaches 1 per μm to where all do, is 0.06 eV.", "Up to 9 eV, the mean ε₂, smoothed by 0.1 eV, has peaks of 1.7 at 2.6 eV, 0.44 at 3.5 eV, 0.23 at 4.1 eV and 1.3 at 6.3 eV.", "The mean index rises by 0.2200 from 656 to 486 nm, for an Abbe number of 5.2, which doesn't count, since the crystal absorbs at or near those wavelengths.", "Sunlight (AM1.5G) offers 6.7 mA/cm² above the band gap of 2.46 eV, of which a film 500 nm thick on a mirror, with no reflection at its front, absorbs 4.0. With only the radiative loss of a perfect absorber with that gap, a film's efficiency would be 7.9%. That is as uncertain as the absorption near the edge.", "The shift exceeds the gap that it corrects, so the strength of the absorption near the edge is uncertain. Where that absorption is strong, the index is uncertain too, even at long wavelengths. In a magnet one shift for all transitions is crude, and those within an ion's own shell, which colour many such crystals, are missing. With Am, spin–orbit coupling could lower the edge by anything from almost nothing to about 1.2 eV, and no value from this spectrum is corrected for that. If p, d or f levels of Am form a band edge, spin–orbit coupling mixes them, which can brighten a weak or forbidden transition, though not one that parity forbids. r²SCAN+U misplaces the f levels of Ce and Am, so the transitions from or to them are unreliable."]}, "run_times": {"this_property": ["HSE06 single point with band energies, 2 runs (22 atoms, 3×3×3 k-mesh, bands at 5 k-points, spin-polarised): 5.1 to 6.3 min each on 16 vCPUs.", "PBEsol+U single point, 2 runs (22 atoms, 2×2×2 k-mesh, spin-polarised): 46 s to 3.2 min each on 4 vCPUs (Intel Xeon).", "PBEsol+U search for the lowest filling of the orbitals (22 atoms, 2×2×2 k-mesh, spin-polarised, light settings): 86 s on 4 vCPUs (Intel Xeon).", "r²SCAN+U single point with independent-particle optics, 2 runs (22 atoms, 128 k-points, spin-polarised): 2.2 min (1 k-point for the optics, 94 empty bands) and 26 min (134 empty bands, k·p interpolation between the k-points) on 16 vCPUs (Intel Xeon).", "Together these used 11 vCPU-hours."]}}